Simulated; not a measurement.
{"formula": "AgZnScCl6", "space_group": "P-31c", "property": "relaxed structure and formation energy", "method": {"name": "r²SCAN", "program": "dft", "known_error": "On oxides and halides in our tests, it missed measured formation enthalpies by 0.07 eV per atom and volumes by 1% on average. Its competing phases and elements may have used any of our builds. Put on one zero, their energies agreed within 0.13 meV per atom in nine of ten, but about one magnetic run in fifty ended in another state."}, "notes": ["A learned potential took the relaxation's first steps, and DFT finished it. No distortion of lower symmetry was looked for, except any that an order of spins or orbitals brings, so the crystal may be unstable against one.", "The hull is built from a list of measured and predicted phases of these elements, in the same method. Most of those were relaxed by a learned potential and then loosely by DFT, which in a few left the potential's cell as it was.", "In our tests the cohesive energies of 22 transition metals missed by 0.4 eV per atom on average, and a compound carries its elements' errors in proportion.", "Our list of phases has no other structure of this formula, so none was compared.", "r²SCAN puts Cu's and Ag's filled d levels too high, so such a compound's gap is typically 1 to 2 eV too narrow, and can close."], "values": {"formation_energy_eV_per_atom": -1.668, "energy_above_hull_meV_per_atom": 23, "cohesive_energy_eV_per_atom": 3.46, "band_gap_eV": 3.17, "gap_is_direct": false, "least_direct_gap_eV": 3.2, "density_g_per_cm3": 3.43, "volume_Å3_per_atom": 23.19, "magnetic_order": "none", "dimensions_of_bonding": 3, "is_polar": false, "nearest_neighbours_Å": {"Zn–Cl": 2.46, "Sc–Cl": 2.49, "Ag–Cl": 2.77}, "neighbours": {"Ag": "6 Cl at 2.77 Å [AgCl₆ octahedron]", "Zn": "6 Cl at 2.46 Å [ZnCl₆ octahedron, angles 86 to 93°]", "Sc": "6 Cl at 2.49 Å [ScCl₆ octahedron, angles 84 to 93°]", "Cl": "1 Zn at 2.46 Å, 1 Sc at 2.49 Å and 1 Ag at 2.77 Å"}, "shortest_distances_of_other_pairs_Å": {"Zn–Sc": 3.66}, "lowest_mixture_of_other_formulas": [{"formula": "ScCl3", "space_group": "R-3", "share_of_atoms": 0.444, "formation_energy_eV_per_atom": -2.446, "structure_is_from": "the Materials Project"}, {"formula": "ZnCl2", "space_group": "I-42d", "share_of_atoms": 0.333, "formation_energy_eV_per_atom": -1.381, "structure_is_from": "the Materials Project"}, {"formula": "AgCl", "space_group": "Fm-3m", "share_of_atoms": 0.222, "formation_energy_eV_per_atom": -0.642, "structure_is_from": "the Materials Project"}], "energy_above_that_mixture_meV_per_atom": 23}, "structure": {"cell": {"a": 6.338, "c": 11.999}, "sites": [["Ag", "2b", 0, 0, 0], ["Zn", "2c", "1/3", "2/3", 0.25], ["Sc", "2d", "2/3", "1/3", 0.25], ["Cl", "12i", 0.0038, 0.3586, 0.1329]], "relaxed_in": "r²SCAN", "before_relaxation": {"source": "a calculated one from the Alexandria database", "space_group": "P-31c", "cell": {"a": 6.402, "c": 12.183}, "sites": [["Ag", "2b", 0, 0, 0], ["Zn", "2c", "1/3", "2/3", 0.25], ["Sc", "2d", "2/3", "1/3", 0.25], ["Cl", "12i", 0.002, 0.3588, 0.134]]}}, "notes_on_the_results": {"notes": ["Through its 6 Cl, Ag shares corners with 6 Zn and 6 Sc. Through its 6 Cl, Zn shares edges with 3 Sc, and corners with 6 Ag. Through its 6 Cl, Sc shares edges with 3 Zn, and corners with 6 Ag.", "The formation energy is relative to fcc Ag, hcp Zn, hcp Sc (ferromagnetic in r²SCAN, unlike the real metal; the moments lower that metal by about 40 meV per Sc atom) and Cl₂ molecules.", "No moments survive from a start with parallel spins.", "The band gap is indirect, from M to Γ. The least direct gap lies at Γ."]}, "run_times": {"relaxation_and_ground_state": ["The learned potential PET-MAD, first guess at the structure, which DFT may not use (18 atoms): 13 s on 4 vCPUs (AMD EPYC).", "r²SCAN single point, 2 runs (18 atoms): 22 s (32 k-points, spin-polarised) and 27 s (144 k-points) on 4 vCPUs (Intel Xeon).", "r²SCAN relaxation (18 atoms, 32 k-points, 4 steps): 15 s on 4 vCPUs (Intel Xeon).", "r²SCAN single point with band energies, 2 runs (18 atoms, 32 k-points): 14 s (bands at 47 k-points) and 17 s (bands at 38 k-points) on 16 vCPUs (Intel Xeon).", "r²SCAN single point with band energies (18 atoms, 32 k-points, bands at 12 k-points): 28 s on 4 vCPUs (Intel Xeon).", "Together these used 15 vCPU-minutes."]}}